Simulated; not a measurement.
{"formula": "Ba5In2Bi5", "space_group": "C2/m", "property": "relaxed structure and formation energy", "method": {"name": "r²SCAN+rVV10", "program": "dft", "known_error": "On compounds with a large volume per atom in our tests, it missed measured formation enthalpies by 0.06 eV per atom and volumes by 1.7% on average."}, "notes": ["A learned potential took the relaxation's first steps, and DFT finished it. No distortion of lower symmetry was looked for, except any that an order of spins or orbitals brings, so the crystal may be unstable against one.", "The values with spin–orbit coupling rest on a further run, with no atom moved. All the others leave it out.", "The hull is built from a list of measured and predicted phases of these elements, in the same method. Most of those were relaxed by a learned potential and then loosely by DFT, which in a few left the potential's cell as it was.", "Without spin–orbit coupling, which lowers free atoms of Tl, Pb, Bi and Po, the cohesive energy is too high.", "The states at the Fermi level are averaged over about 0.1 eV.", "A label such as Ba1 counts that element's sites, in the structure's order.", "The formation energy is relative to bcc Ba, fcc In and rhombohedral Bi.", "Our list of phases has no other structure of this formula, so none was compared."], "structure": {"cell": {"a": 17.748, "b": 4.96, "c": 13.604, "beta": 128.53}, "sites": [["Ba", "2a", 0, 0, 0], ["Ba", "4i", 0.3141, 0, 0.4072], ["Ba", "4i", 0.3776, 0, 0.1824], ["In", "4i", 0.4105, 0, 0.7789], ["Bi", "2c", 0, 0, 0.5], ["Bi", "4i", 0.0831, 0, 0.3429], ["Bi", "4i", 0.2909, 0, 0.8603]], "relaxed_in": "r²SCAN+rVV10", "before_relaxation": {"source": "a calculated one from the Alexandria database", "space_group": "C2/m", "cell": {"a": 18.018, "b": 5.052, "c": 13.919, "beta": 129.52}, "sites": [["Ba", "2a", 0, 0, 0], ["Ba", "4i", 0.3143, 0, 0.4095], ["Ba", "4i", 0.3759, 0, 0.1798], ["In", "4i", 0.4099, 0, 0.7779], ["Bi", "2c", 0, 0, 0.5], ["Bi", "4i", 0.0798, 0, 0.3399], ["Bi", "4i", 0.2902, 0, 0.8588]]}}, "values": {"formation_energy_eV_per_atom": -0.884, "energy_above_hull_meV_per_atom": 90, "cohesive_energy_eV_per_atom": 3.31, "band_gap_eV": 0.0, "states_at_fermi_level_per_eV_per_atom": 0.31, "unenhanced_sommerfeld_coefficient_mJ_per_K2_per_mol_of_atoms": 0.74, "density_g_per_cm3": 6.95, "volume_Å3_per_atom": 39.03, "magnetic_order": "none", "formation_energy_with_spin_orbit_eV_per_atom": -0.882, "band_gap_with_spin_orbit_eV": 0.0, "states_at_fermi_level_with_spin_orbit_per_eV_per_atom": 0.39, "dimensions_of_bonding": 3, "is_polar": false, "nearest_neighbours_Å": {"In–Bi": 2.94, "Bi–Bi": 3.27, "Ba–In": 3.43, "Ba–Bi": 3.62}, "neighbours": {"Ba1": "4 In at 3.43 Å and 6 Bi (4 at 3.84 and 2 at 3.92 Å)", "Ba2": "7 Bi at 3.62 to 3.80 Å, 1 Ba at 3.86 Å and 3 In (2 at 3.98 and 1 at 4.21 Å)", "Ba3": "1 In at 3.46 Å, 7 Bi at 3.63 to 4.22 Å and 1 Ba at 3.86 Å", "In": "3 Bi (1 at 2.94 and 2 at 3.02 Å) and 6 Ba (3 at 3.43 to 3.46 and 3 at 3.98 to 4.21 Å)", "Bi1": "2 Bi at 3.27 Å (180° apart) and 8 Ba (4 at 3.67 and 4 at 4.22 Å)", "Bi2": "2 In at 3.02 Å, 1 Bi at 3.27 Å and 6 Ba at 3.62 to 3.92 Å", "Bi3": "1 In at 2.94 Å and 7 Ba at 3.63 to 3.84 Å"}, "lowest_mixture_of_other_formulas": [{"formula": "Ba3InBi3", "space_group": "Pnma", "share_of_atoms": 0.875, "formation_energy_eV_per_atom": -0.997, "structure_is_by_analogy": true}, {"formula": "Ba5In2Bi6", "space_group": "Pbam", "share_of_atoms": 0.09, "formation_energy_eV_per_atom": -0.927, "structure_is_by_analogy": true}, {"formula": "BaIn4", "space_group": "I4/mmm", "share_of_atoms": 0.035, "formation_energy_eV_per_atom": -0.516, "structure_is_from": "the Materials Project"}], "energy_above_that_mixture_meV_per_atom": 90}, "notes_on_the_results": {"notes": ["No moments survive from a start with parallel spins."]}, "run_times": {"relaxation_and_ground_state": ["The learned potential PET-MAD, first guess at the structure, which DFT may not use (12 atoms): 10 s on 4 vCPUs (AMD EPYC).", "r²SCAN+rVV10 single point (12 atoms, 24 k-points, spin-polarised): 2.0 min on 4 vCPUs (AMD EPYC).", "r²SCAN+rVV10 single point, 2 runs (12 atoms, 81 k-points, light settings): 8 s and 29 s (spin-polarised) on 16 vCPUs.", "r²SCAN+rVV10 relaxation, 2 runs (12 atoms): 81 s (200 k-points, 3 steps) and 2.6 min (80 k-points, 6 steps) on 16 vCPUs (AMD EPYC).", "r²SCAN+rVV10 single point with band energies (12 atoms, 108 k-points, bands at 156 k-points): 38 s on 16 vCPUs (Intel Xeon).", "r²SCAN+rVV10 single point with density of states (12 atoms, 48 k-points, 384-point k-mesh for the density of states): 17 s on 16 vCPUs (AMD EPYC).", "r²SCAN+rVV10+SOC single point with density of states (12 atoms, 48 k-points, 384-point k-mesh for the density of states): 7.4 min on 16 vCPUs (Intel Xeon).", "Together these used 3.6 vCPU-hours."]}}